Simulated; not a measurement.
{"formula": "CsNaBa2I6", "space_group": "R3", "property": "relaxed structure and formation energy", "method": {"name": "r²SCAN+rVV10", "program": "our DFT code"}, "notes": ["A learned potential took the relaxation's first steps, and DFT finished it. No distortion of lower symmetry was looked for, except any that an order of spins or orbitals brings, so the crystal may be unstable against one.", "The values with spin–orbit coupling rest on a further run, with no atom moved. All the others leave it out. In our tests on six compounds, our DFT code and VASP differed by 0.01 eV per atom on average in the coupling's effect on the formation energy.", "The hull is built from a list of measured and predicted phases of these elements, in the same method. Most of those were relaxed by a learned potential and then loosely by DFT, which in a few left the potential's cell as it was.", "A label such as Ba1 counts that element's sites, in the structure's order.", "The formation energy is relative to bcc Cs, bcc Na, bcc Ba and solid I₂.", "Our list of phases has no other structure of this formula, so none was compared.", "The gap of a halide in r²SCAN+rVV10 is typically 25 to 35% too narrow, by our tests.", "With spin–orbit coupling a gap in r²SCAN+rVV10 is usually too narrow, so it needn't be nearer the real one than the gap without."], "values": {"formation_energy_eV_per_atom": -1.821, "energy_above_hull_meV_per_atom": 105, "cohesive_energy_eV_per_atom": 3.33, "band_gap_eV": 4.47, "gap_is_direct": false, "least_direct_gap_eV": 4.49, "density_g_per_cm3": 3.9, "volume_Å3_per_atom": 50.73, "magnetic_order": "none", "formation_energy_with_spin_orbit_eV_per_atom": -1.806, "band_gap_with_spin_orbit_eV": 4.2, "least_direct_gap_with_spin_orbit_eV": 4.2, "dimensions_of_bonding": 3, "is_polar": true, "nearest_neighbours_Å": {"Na–I": 3.28, "Ba–I": 3.38, "Cs–I": 3.7}, "neighbours": {"Cs": "6 I (3 at 3.70 and 3 at 3.95 Å) [CsI₆ octahedron, angles 76 to 112°]", "Na": "6 I at 3.28 Å [NaI₆ octahedron, angles 81 to 99°]", "Ba1": "6 I (3 at 3.43 and 3 at 3.45 Å) [BaI₆ octahedron, angles 77 to 104°]", "Ba2": "6 I (3 at 3.38 and 3 at 3.46 Å) [BaI₆ octahedron, angles 79 to 99°]", "I1": "1 Na at 3.28 Å, 2 Ba at 3.43 and 3.46 Å and 1 Cs at 3.95 Å", "I2": "1 Na at 3.28 Å, 2 Ba at 3.38 and 3.45 Å and 1 Cs at 3.70 Å"}, "lowest_mixture_of_other_formulas": [{"formula": "CsBa2I5", "space_group": "P2_1/c", "share_of_atoms": 0.8, "formation_energy_eV_per_atom": -2.039, "structure_is_by_analogy": true}, {"formula": "NaI", "space_group": "Fm-3m", "share_of_atoms": 0.2, "formation_energy_eV_per_atom": -1.472, "structure_is_from": "the Materials Project"}], "energy_above_that_mixture_meV_per_atom": 105}, "structure": {"cell": {"a": 8.741, "c": 23}, "sites": [["Cs", "3a", 0, 0, 0], ["Na", "3a", 0, 0, 0.4739], ["Ba", "3a", 0, 0, 0.2753], ["Ba", "3a", 0, 0, 0.7921], ["I", "9b", 0.0231, 0.334, 0.5461], ["I", "9b", 0.0268, 0.6094, 0.0466]], "relaxed_in": "r²SCAN+rVV10", "before_relaxation": {"source": "a calculated one from the Alexandria database", "space_group": "R3", "cell": {"a": 8.879, "c": 23.756}, "sites": [["Cs", "3a", 0, 0, 0], ["Na", "3a", 0, 0, 0.4788], ["Ba", "3a", 0, 0, 0.28], ["Ba", "3a", 0, 0, 0.7945], ["I", "9b", 0.019, 0.3418, 0.5471], ["I", "9b", 0.0294, 0.6113, 0.0507]]}}, "notes_on_the_results": {"notes": ["Through its 6 I, Na shares a face with 1 Ba, edges with 3 Ba, and corners with 3 Ba. Through its 6 I, Ba1 shares a face with 1 Na, and corners with 3 Na and 6 Ba (Ba–I–Ba 125 to 149°). Through its 6 I, Ba2 shares edges with 3 Na, and corners with 6 Ba (Ba–I–Ba 125 to 149°). That count leaves out Cs.", "No moments survive from a start with parallel spins.", "The band gap is indirect, from the zone-boundary point k = (0.5, 0, 0.5) to Γ. The least direct gap lies at Γ. Here k is in the reciprocal axes of the conventional cell."], "on_the_method": {"known_error": "On compounds with a large volume per atom in our tests, it missed measured formation enthalpies by 0.06 eV per atom and volumes by 1.7% on average. Its competing phases and elements may have used any of our builds. Put on one zero, their energies agreed within 0.13 meV per atom in nine of ten, but about one magnetic run in fifty ended in another state."}}, "run_times": {"relaxation_and_ground_state": ["The learned potential PET-MAD, first guess at the structure, which DFT may not use (10 atoms): 15 s on 4 vCPUs (Intel Xeon).", "Our DFT code, r²SCAN+rVV10 single point, 2 runs (10 atoms): 12 s (16 k-points) and 21 s (25 k-points, spin-polarised) on 4 vCPUs (Intel Xeon).", "Our DFT code, r²SCAN+rVV10 relaxation, 2 runs (10 atoms): 13 s (25 k-points, 6 steps) and 16 s (98 k-points, 2 steps) on 16 vCPUs (Intel Xeon).", "Our DFT code, r²SCAN+rVV10 single point with band energies, 2 runs (10 atoms, 25 k-points): 24 s (bands at 47 k-points) and 25 s (bands at 44 k-points) on 16 vCPUs (Intel Xeon).", "Our DFT code, r²SCAN+rVV10+SOC single point with band energies, 2 runs (10 atoms, 16 k-points): 7 s (bands at 8 k-points) and 8 s (with a search for the band edges over many further k-points) on 16 vCPUs (AMD EPYC).", "Together these used 28 vCPU-minutes."]}}